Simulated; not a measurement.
{"formula": "Sr4ZnGa2", "space_group": "I4/mmm", "property": "Bader charges", "method": {"name": "r²SCAN, with Bader's analysis of the density", "program": "our DFT code", "known_error": "In our tests on over 100 crystals, our DFT code's and VASP's mean charges of an element differed by 0.01 e in the median, and by about 0.3 e at most, in perchlorates, where our DFT code's match a calculation with all the electrons."}, "notes": ["A Bader charge is not an oxidation state: in a salt it's usually smaller, and in an alloy it also counts how the atoms share the space.", "Our own script averages the atoms' charges, and gives any maximum of the density on a bond between two like atoms of a non-metal or metalloid to those atoms.", "Electrons between the atoms, as in an electride, count as an atom's unless the density has a maximum there."], "caution": "The crystal's structure or ground state is in some doubt; see the notes after the results.", "structure": {"cell": {"a": 7.789, "c": 7.713}, "sites": [["Sr", "8f", 0.25, 0.25, 0.25], ["Zn", "2a", 0, 0, 0], ["Ga", "4c", 0, 0.5, 0]], "relaxed_in": "r²SCAN", "starting_structure": "a calculated one from the Alexandria database"}, "values": {"mean_charges_e": {"Sr": 1.22, "Zn": -1.42, "Ga": -1.73}, "mean_basin_volumes_Å3": {"Sr": 24.1, "Zn": 43.5, "Ga": 47.0}}, "ground_state": {"method": "r²SCAN", "program": "our DFT code", "energy_above_hull_meV_per_atom": 86, "magnetic_order": "antiferromagnetic"}, "notes_on_the_results": {"notes": ["The remaining notes are on the crystal's structure and ground state.", "Only some starts reach its moments, and DFT often gives such a metal moments that the real one lacks, so this one's may not be real."]}, "run_times": {"this_property": ["Our DFT code, r²SCAN single point with Bader charges (14 atoms, 200 k-points, spin-polarised): 41 s on 16 vCPUs (AMD EPYC)."]}}